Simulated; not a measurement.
{"formula": "BiTiSbO6", "space_group": "P-31c", "property": "spin–orbit splittings at the band edges", "method": {"name": "r²SCAN with spin–orbit coupling", "program": "dft", "known_error": "In our tests on 11 semiconductors with no atom heavier than tellurium, r²SCAN's split-off energies were typically 5% under the measured ones (in Carrier and Wei, arXiv:cond-mat/0403409), while its gaps are usually too narrow, and its spin splittings have had only one test against measurement (Sakano et al., arXiv:1205.3005)."}, "notes": ["The bands, and so the gap, were made self-consistent with spin–orbit coupling, with no atom moved.", "The crystal has an inversion, which with time reversal keeps every level twofold, so no band's spins are split.", "The remaining notes are on the crystal's structure and ground state.", "With spin–orbit coupling a gap in r²SCAN is usually too narrow, so it needn't be nearer the real one than the gap without."], "structure": {"cell": {"a": 5.231, "c": 9.919}, "sites": [["Bi", "2b", 0, 0, 0], ["Ti", "2c", "1/3", "2/3", 0.25], ["Sb", "2d", "2/3", "1/3", 0.25], ["O", "12i", 0.0023, 0.3715, 0.1413]], "relaxed_in": "r²SCAN", "starting_structure": "a calculated one from the Alexandria database"}, "values": {"r²SCAN_gap_without_the_coupling_eV": 2.07, "r²SCAN_gap_with_the_coupling_eV": 1.96, "valence_top_at": "Γ", "conduction_bottom_at": "Γ", "valence_spin_splitting_meV": 0, "valence_spin_splitting_coefficient_α_eV_Å": 0, "conduction_spin_splitting_meV": 0, "conduction_spin_splitting_coefficient_α_eV_Å": 0}, "ground_state": {"method": "r²SCAN", "program": "dft", "energy_above_hull_meV_per_atom": 27, "magnetic_order": "none"}, "notes_on_the_results": {"notes": ["Without the coupling, neither edge is a threefold level that lies clear of the other bands, so no split-off energy is given.", "The remaining notes are on the crystal's structure and ground state.", "Without spin–orbit coupling, a wide gap in r²SCAN of an oxide of Bi is typically within about 10% of the measured edge of absorption."]}, "run_times": {"this_property": ["r²SCAN+SOC single point with band energies (18 atoms, 48 k-points, with a search for the band edges over many further k-points): 13 s on 16 vCPUs (AMD EPYC)."]}}